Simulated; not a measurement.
{"formula": "BaLaAgSe3", "space_group": "Cmcm", "property": "surface energy and band edges", "of": {"face": "(0 1 1)", "termination": "Ag, with Se at 0.67 Å beneath it as cut"}, "method": {"name": "r²SCAN+rVV10 on a slab, with HSE06 for the band edges that are marked so", "program": "dft", "known_error": "In our tests on ten faces, ionisation energies were on average 0.4 eV off in HSE06 and 0.8 in r²SCAN, and up to 1.1 and 1.7 too low (MgO), and seven faces' affinities 0.3 and 0.4 eV off on average, and up to 0.9 and 1.2; the surface energy is untested."}, "notes": ["The band edges are the crystal's own, and leave out the face's states in the gap.", "The cut isn't flat, but goes round some atoms.", "The cut breaks 7.6 Ba–Se (3.40 to 3.77 Å), 2.5 Ag–Se (2.63 Å) and 2.5 La–Se (3.00 Å) bonds per nm², besides 5.1 Ag–La (3.55 Å) contacts, for the two new faces together.", "The slab is bare and stoichiometric. A learned potential (PET-OMat) chose its cut and starting positions, from which r²SCAN+rVV10 relaxed it, with its middle held. A reconstruction may have been missed.", "The remaining notes are on the crystal's structure and ground state.", "r²SCAN+rVV10 puts Cu's and Ag's filled d levels too high, so such a compound's gap is typically 0.6 to 1.1 eV too narrow, and can close."], "values": {"surface_energy_J_per_m2": 0.6, "ionisation_energy_eV": 5.61, "electron_affinity_eV": 3.76, "ionisation_energy_hse06_eV": 5.89, "electron_affinity_hse06_eV": 3.62, "gap_at_face_eV": 1.46, "filled_surface_states_above_valence_top_eV": 0.39, "tensile_surface_stress_averaged_over_directions_N_per_m": 0.8, "outer_atoms_move_out_from_slab_middle_A": {"Ag": -0.21}}, "structure": {"cell": {"a": 4.375, "b": 14.167, "c": 11.079}, "sites": [["Ag", "4c", 0, 0.4714, 0.25], ["Ba", "4c", 0, 0.7497, 0.25], ["La", "4a", 0, 0, 0], ["Se", "4c", 0, 0.0813, 0.25], ["Se", "8f", 0, 0.3591, 0.0605]], "relaxed_in": "r²SCAN+rVV10", "starting_structure": "a calculated one from the Alexandria database", "slab": {"atoms": 60, "thickness_A": 21.8, "surface_cell": {"a": 4.37, "b": 17.98, "gamma": 90.0}}}, "ground_state": {"method": "r²SCAN+rVV10", "program": "dft", "energy_above_hull_meV_per_atom": 0, "magnetic_order": "none"}, "run_times": {"this_property": ["The learned potential PET-OMat, first guess at the structure, which DFT may not use (12 atoms): 7 s on 4 vCPUs (Intel Xeon).", "The learned potential PET-OMat, screening and relaxations of candidate slabs, 3 runs (at most 128 atoms): from 41 s (1 face) to 6.9 min (14 faces) on 16 vCPUs (AMD EPYC), summing to 8.9 min.", "r²SCAN+rVV10 relaxation in a fixed cell, 6 runs (cell with vacuum): from 28 s (36 atoms, 4 k-points, 5 steps) to 72 s (72 atoms, 4 k-points, 6 steps) on 16 vCPUs (AMD EPYC), summing to 5.0 min.", "r²SCAN+rVV10 single point, 6 runs (cell with vacuum): from 26 s (48 atoms, 4 k-points) to 52 s (60 atoms, 10 k-points) on 16 vCPUs (AMD EPYC), summing to 3.8 min.", "r²SCAN+rVV10 single point, 6 runs: from 20 s (12 atoms, 48 k-points) to 42 s (24 atoms, 10 k-points, cell with vacuum) on 4 vCPUs (AMD EPYC), summing to 2.9 min.", "r²SCAN+rVV10 single point with band energies, 3 runs (cell with vacuum): from 92 s (48 atoms, 10 k-points, bands at 21 k-points) to 2.4 min (60 atoms, 10 k-points, bands at 21 k-points) on 16 vCPUs (AMD EPYC), summing to 6.2 min.", "r²SCAN+rVV10 single point with band energies (12 atoms, 24 k-points, bands at 1 k-point): 11 s on 4 vCPUs (AMD EPYC).", "HSE06 single point with band energies (12 atoms, 24 k-points, bands at 2 k-points): 22 s on 16 vCPUs (AMD EPYC).", "HSE06 single point, 3 runs (cell with vacuum): from 58 s (24 atoms, 3 k-points) to 3.0 min (48 atoms, 4 k-points) on 16 vCPUs (AMD EPYC), summing to 5.7 min.", "Together these used 8.2 vCPU-hours.", "These runs were for 3 cuts of its faces together."]}}